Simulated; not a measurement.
{"film": "amorphous In–Ga–Zn oxide (In:Ga:Zn = 10:1:1)", "defect": "one N in place of an O", "series": "N atoms in place of O in amorphous In–Ga–Zn oxide (In:Ga:Zn = 10:1:1), from site to site", "method": "Plane-wave PAW DFT in our DFT code, at the one k-point (¼, ¼, ¼) and at the film's own fixed lattice. r²SCAN found the structures, with the middle of a smooth cutoff at 330 eV in the searches and then at 540 eV. HSE06, DD-PBE0 and HISS are single points at those structures, at 510 eV. DD-PBE0 has 1/ε∞ = 0.25 of exact exchange, by the film's calculated ε∞, and HISS is a double range-separated hybrid. An even number of electrons was relaxed without spin, and then tested for a lower magnetic state in r²SCAN, but not in the hybrids. \"HSE06, relaxed\" is no single point, but has each structure converged again in HSE06. At each charge DFT relaxed starting structures about the site. Where a first round of those gave a form of the wanted sort, with an even number of electrons, a learned potential proposed more. The lowest form of that sort was taken, which needn't be the lowest in the cell. Where hops were searched, it then settled, step by step, into any lower minimum that it reaches with its charge kept, either over less than 0.2 eV or, if that minimum is no hop away, by a way no higher than its lowest hop. The film wasn't annealed about it. At −1 it's the ion N³⁻ at the chosen O's site, or within 2.5 Å of it. At 0 that N has one hole, and at +1 it's bonded to a neighbouring O, wherever the two then lie. A lone N with two holes, or one that is bonded to several O, wasn't searched. A single hole counts as trapped if two atoms have at least 0.45 of its spin in r²SCAN, by Hirshfeld's moments. r²SCAN tends to spread a hole, and to distort the film too little about it. It may find none where a hybrid would, and the hybrids' single points may bind one too weakly. That, or a missed form, would make the correlation energy U too low. A formation energy has the Fermi level at the same method's conduction edge, counts N from ½N₂ and O from ½O₂ at rest, and has Kumagai and Oba's correction for a charge's images. A level (q/q′) is the Fermi level at which those charges' lowest forms tie. Unless they say otherwise, levels are counted from the same method's conduction edge in the perfect cell, with its atoms at rest, so a positive one is in the band. The valence edge is that cell's highest filled level, and a level under it means that the holes would rather be in the band. Two charges' forms may lie at different places, and what is calculated from both then includes the energy of that move. The edges are from a 2×2×2 mesh through Γ. Electrons that spread over more than a quarter of the atoms are the band's, and give no value. Atoms' charges and spins, lengths and harmonic wavenumbers are r²SCAN's, the last with all but the defect's own atoms held. A free energy adds the ideal gases, those atoms' modes and an O₂'s spin states, less the chosen O's three modes for each O of the film that those atoms include or replace, and no other change in the film's vibrations or edges. To see whether the glass itself had relaxed, each of r²SCAN's forms was undone and relaxed, which can miss a gain. A form one hop away wasn't, and may include one. It's the end of a hop that was recorded, and others may end lower. In, Ga and Zn count as bonded to O, F or N within 2.65, 2.35 and 2.5 Å, and to Cl within 0.35 more. Two anions are bonded within 2.1 Å, or 2.3 with Cl. A metal's count of O leaves out an added O₂. Its bond to O is broken or made if it passes that length by 0.15 Å on both sides. Coordinates are in Å from the middle of the defect's anions, or from the O that has most of a lone hole, as are a form's distances to the chosen site and to other forms. The film's change leaves out any atom that is added or taken out, with its bonds.", "film's_making": "The film is modelled by 7 cubic, periodic and stoichiometric cells of 177 atoms, with no surface and no hydrogen of their own. A learned potential cooled each from a melt, at 30 K/ps from 1,900 to 700 K, at no pressure. Most compositions were cooled more slowly, but those like this one then tend to crystallise. 1 more of this film's cells was dropped for beginning to crystallise. r²SCAN relaxed the cells to zero pressure, though a cube keeps a shear stress of about 1 GPa, and aged them: it put a vacancy (neutral, and +2) or a proton at each O, or a hydride beside each metal atom, relaxed, undid that and relaxed again, and kept any form that was over 0.04 eV lower with no O–O or metal–metal bond. A wider search can still find lower ones. A sputtered or ALD film isn't made so, and its structure may differ.", "known_errors": "At 30 sites of ten such defects in three compositions, r²SCAN's search was repeated with up to twice the starts and other random shakes. Of their 55 forms, 51 kept their energy within 0.05 eV. The other four differed by 0.3 to 0.5 eV (20 to 35% of r²SCAN's mean gap), two each way, so a search can miss a lower form. In cells four times as large, relaxed again in r²SCAN at the lower cutoff and with no new search, 55 formation energies moved by 0.13 eV, and 39 levels by 0.12 (root mean squares; both about 9% of that gap). Those of charged added O, of two holes and of two trapped electrons moved by up to 0.5. At the same structures, 16 r²SCAN levels differed in VASP by 0.04 eV, and 47 formation energies by 0.08 (root mean squares; 3 and 6% of that gap). From each method's conduction edge, 27 two-electron levels of added O, and of N, F or Cl in an O's place, lay on average 0.60 eV higher in r²SCAN than in the RPA with G₀W₀'s edge, and 0.42 higher in HSE06 (20 and 14% of G₀W₀'s gap). DD-PBE0's and HISS's differed from the RPA's by 2 and 4% of it (root mean squares).", "lab_check": "No energy or level of this defect in an amorphous film was compared with a measurement, so those and their trends with composition are unchecked. In crystals, the enthalpies of making Zn₃N₂, GaN and InN from their metals' oxides and N₂, with O₂ given off, were compared with measured ones, at 298 K and with r²SCAN's harmonic modes. HSE06's were 8% too low (0.39 eV for each N; a root mean square), which misses our bar of 0.2 eV, DD-PBE0's 8%, r²SCAN's 6% and HISS's 3%. HSE06's changes between metals were off by 22% of the measured changes, within our bar of 50%. In crystalline ZnO, the (0/−1) level's depth under the conduction edge was compared with a measured optical threshold. HSE06's was 45% too shallow (0.95 eV), which misses our bar of 0.3 eV, r²SCAN's 72%, DD-PBE0's 30% and HISS's 27%, though a threshold can overstate a level's depth. There HSE06 puts most of the neutral form's hole on N, as is observed. The level's change between oxides is unchecked. HSE06's gap of amorphous InGaZnO₄ is 21% under measured ones, and DD-PBE0's and HISS's are 8 to 9% over.", "cell": {"atoms": "In60 Ga6 Zn6 O105", "side_Å": 13.36, "film's_density_g/cm³": 6.57}, "site": "cell 4, site 130 (In2Ga), an O that was chosen at random, apart from its cell's others", "that_O_in_the_perfect_film": {"its_metals_(and_how_many_O_each_has)": "Ga at 1.87 Å (4 O), In at 2.19 Å (6 O), In at 2.31 Å (5 O)", "Bader_charge_e": -1.31, "electron's_potential_energy_over_the_mean_at_O_eV": 0.06, "atoms_within_3.5_Å_of_it_xyz": "O 0.00 0.00 0.00; Ga 0.48 -1.48 1.03; In 0.69 0.11 -2.07; In -1.50 1.48 0.95; O -0.31 1.15 2.63; O 2.47 0.98 -1.12; O -0.99 -1.99 2.04; O -3.05 0.43 0.00; O -0.69 3.01 -0.18; In 1.34 2.76 -0.68; O 1.12 -2.95 0.19; O 1.66 -1.19 2.43; In 2.03 0.81 2.36; O -2.46 -1.97 -0.84; O -1.25 -0.02 -3.14; O 0.43 2.19 -2.64"}, "cell's_gap_eV": {"r²SCAN": 1.03, "HSE06": 2.08, "DD-PBE0": 2.76, "HISS": 2.98, "HSE06, relaxed": 2.14}, "calculated_static_permittivity_in_the_correction": 14.6, "charges": [{"charge": "+1", "starting_structures": "42", "it_is": "N bonded to an O", "bonds": ["O–N at 1.529 Å"], "its_anions": [{"atom": "O", "its_metals_(and_how_many_O_each_has)": "In at 2.18 Å (6 O), In at 2.24 Å (5 O), In at 2.60 Å (5 O)", "Bader_charge_e": -0.92}, {"atom": "N", "its_metals_(and_how_many_O_each_has)": "Ga at 1.94 Å (3 O), In at 2.17 Å (5 O), In at 2.39 Å (4 O)", "Bader_charge_e": -0.89}], "from_the_chosen_site_Å": 0.88, "film's_change": {"furthest_move": "O by 1.68 Å", "move_over_0.5_Å": "3 O and 1 In", "bonds_broken": "3 In–O", "bonds_made": "3 In–O"}, "atoms_within_3.5_Å_xyz": "O 0.67 0.34 0.13; N -0.67 -0.34 -0.13; Ga -0.26 -1.87 0.99; In -0.22 -0.23 -2.25; In 1.34 0.50 2.19; In 0.67 2.51 -0.42; In -2.33 1.12 0.80; O -1.17 0.86 2.52; O 0.78 1.61 -2.31; O 0.86 -1.51 2.43; O -1.45 2.62 -0.37; O 1.54 2.44 1.45; O 0.42 -3.30 0.13", "its_own_atoms'_wavenumbers_cm⁻¹": [781, 632, 469, 440, 301, 204], "highest_filled_Kohn–Sham_level,_where_it's_over_the_valence_edge_and_lies_at_the_defect,_from_the_conduction_edge_eV": {"r²SCAN": -0.64, "HSE06": -1.52, "DD-PBE0": -2.21, "HISS": -2.38, "HSE06, relaxed": -1.46}, "formation_energy_eV": {"r²SCAN": 5.21, "HSE06": 5.16, "DD-PBE0": 5.48, "HISS": 5.74, "HSE06, relaxed": 5.15}, "of_which_the_images'_correction_in_r²SCAN_eV": 0.07, "to_add_for_a_free_energy_eV": {"against": "1 bar of N₂ and 0.2 bar of O₂", "100 °C": -0.04}}, {"charge": "0", "starting_structures": "6, of which 1 shared their charge with a band, or had no bond to hold it", "its_anions": [{"atom": "N", "its_metals_(and_how_many_O_each_has)": "Ga at 1.93 Å (3 O), In at 2.21 Å (5 O), In at 2.33 Å (4 O)", "Bader_charge_e": -1.14, "spin": 0.81}], "atoms_with_at_least_0.1_of_the_hole's_spin": [{"atom": "N", "its_metals_(and_how_many_O_each_has)": "Ga at 1.93 Å (3 O), In at 2.21 Å (5 O), In at 2.33 Å (4 O)", "Bader_charge_e": -1.14, "spin": 0.81, "is_the_defect's_own_atom": true}], "from_the_chosen_site_Å": 0.11, "film's_change": {"furthest_move": "O by 0.07 Å"}, "atoms_within_3.5_Å_xyz": "N 0.00 0.00 0.00; Ga 0.57 -1.49 1.10; In 0.75 0.15 -2.07; In -1.44 1.52 1.00; O 2.52 1.01 -1.04; O -0.22 1.18 2.69; O -0.90 -1.99 2.10; O -3.00 0.46 0.05; O -0.62 3.07 -0.12; O -2.35 -1.92 -0.79; In 1.39 2.81 -0.64; O 1.23 -2.95 0.26; O 1.75 -1.16 2.50; In 2.12 0.84 2.45; O -1.19 0.01 -3.14; O 0.50 2.24 -2.61; In -2.91 -0.09 -1.93", "formation_energy_eV": {"r²SCAN": 4.4, "HSE06": 4.46, "DD-PBE0": 4.46, "HISS": 4.54, "HSE06, relaxed": 4.46}}, {"charge": "−1", "starting_structures": "20", "it_is": "a nitride ion", "its_anions": [{"atom": "N", "its_metals_(and_how_many_O_each_has)": "Ga at 1.88 Å (3 O), In at 2.16 Å (5 O), In at 2.20 Å (4 O)", "Bader_charge_e": -1.56}], "from_the_chosen_site_Å": 0.23, "film's_change": {"furthest_move": "In by 0.13 Å"}, "atoms_within_3.5_Å_xyz": "N 0.00 0.00 0.00; Ga 0.33 -1.61 0.93; In 0.53 -0.05 -2.09; In -1.59 1.29 0.81; O -0.50 1.02 2.62; O 2.39 0.90 -1.26; In 1.77 0.64 2.20; In 1.14 2.57 -0.73; O -0.86 2.93 -0.24; O -1.13 -2.15 1.96; O 1.54 -1.40 2.38; O -3.23 0.24 -0.08; O 0.96 -3.12 0.12; O 2.05 2.42 1.22; O 0.27 2.03 -2.74; O -2.60 -2.13 -0.93", "its_own_atoms'_wavenumbers_cm⁻¹": [630, 558, 264], "highest_filled_Kohn–Sham_level,_where_it's_over_the_valence_edge_and_lies_at_the_defect,_from_the_conduction_edge_eV": {"r²SCAN": -0.24, "HSE06": -0.97, "DD-PBE0": -1.64, "HISS": -1.67, "HSE06, relaxed": -1.1}, "formation_energy_eV": {"r²SCAN": 4.57, "HSE06": 4.41, "DD-PBE0": 4.13, "HISS": 4.27, "HSE06, relaxed": 4.36}, "of_which_the_images'_correction_in_r²SCAN_eV": 0.1, "to_add_for_a_free_energy_eV": {"against": "1 bar of N₂ and 0.2 bar of O₂"}}], "between_the_charges'_forms_in_r²SCAN_Å": {"+1 and 0": 1.0, "+1 and −1": 0.7, "0 and −1": 0.3}, "levels_from_the_conduction_edge_eV": {"(+1/−1)": {"r²SCAN": -0.32, "HSE06": -0.37, "DD-PBE0": -0.68, "HISS": -0.74, "HSE06, relaxed": -0.39}, "(+1/0)": {"r²SCAN": -0.8, "HSE06": -0.7, "DD-PBE0": -1.01, "HISS": -1.2, "HSE06, relaxed": -0.69}, "(0/−1)": {"r²SCAN": 0.16, "HSE06": -0.05, "DD-PBE0": -0.34, "HISS": -0.27, "HSE06, relaxed": -0.1}}, "those_levels_over_the_valence_edge_eV": {"(+1/−1)": {"r²SCAN": 0.71, "HSE06": 1.7, "DD-PBE0": 2.09, "HISS": 2.24, "HSE06, relaxed": 1.74}, "(+1/0)": {"r²SCAN": 0.23, "HSE06": 1.38, "DD-PBE0": 1.75, "HISS": 1.78, "HSE06, relaxed": 1.45}, "(0/−1)": {"r²SCAN": 1.19, "HSE06": 2.03, "DD-PBE0": 2.43, "HISS": 2.71, "HSE06, relaxed": 2.04}}, "correlation_energy_U,_the_second_electron's_level_less_the_first's_eV": {"r²SCAN": 0.97, "HSE06": 0.65, "DD-PBE0": 0.68, "HISS": 0.93, "HSE06, relaxed": 0.6}, "stablest_of_these_charges_at_the_conduction_edge,_before_any_hop": {"r²SCAN": "0", "HSE06": "−1", "DD-PBE0": "−1", "HISS": "−1", "HSE06, relaxed": "−1"}, "those_methods_agree_on_it": false, "formation_energy_of_this_site's_bare_vacancy,_before_any_settling_elsewhere,_by_charge_eV": {"+2": {"r²SCAN": 3.05, "HSE06": 2.99, "DD-PBE0": 3.62, "HISS": 3.99, "HSE06, relaxed": 3.03}, "0": {"r²SCAN": 4.1, "HSE06": 3.92, "DD-PBE0": 3.96, "HISS": 4.4, "HSE06, relaxed": 3.88}}, "energy_of_filling_it_from_½N₂,_with_electrons_at_the_conduction_edge_eV": {"from charge 0 to −1": {"r²SCAN": 0.46, "HSE06": 0.49, "DD-PBE0": 0.17, "HISS": -0.14, "HSE06, relaxed": 0.49}, "from charge +2 to −1": {"r²SCAN": 1.51, "HSE06": 1.42, "DD-PBE0": 0.51, "HISS": 0.27, "HSE06, relaxed": 1.33}}, "notes": ["At charge −1, in r²SCAN, the highest filled level lies over the conduction edge or within 0.3 eV of it, so in a larger cell the band may take its electrons."], "note_on_the_runs": "A run of rough relaxations has up to four, with the time of all and the steps of the longest.", "run_times": ["rough r²SCAN relaxations of a search, in our DFT code, 33 runs (177 atoms): 67 to 1,808 s each on 4 vCPUs (AMD EPYC, Intel Xeon).", "relaxations with a learned potential, and not DFT, 2 runs (177 atoms): 7 to 8 s each on one shared H100.", "r²SCAN relaxation and single point, in our DFT code, 3 runs (177 atoms): 674 to 1,091 s each on 8 vCPUs (Intel Xeon).", "single points in HSE06, DD-PBE0, HISS, with the search for lower states, in our DFT code, 3 runs (177 atoms): 44 to 102 s each on one H100.", "HSE06 relaxation and single point, in our DFT code, 3 runs (177 atoms): 32 to 59 s each on one H100.", "r²SCAN force constants by finite differences, in our DFT code, 3 runs (177 atoms): 268 to 547 s each on 8 vCPUs (AMD EPYC).", "the molecule N₂ in each method, with its modes, in our DFT code (2 atoms): 176 s on 8 vCPUs (AMD EPYC 9755).", "the molecule O₂ in each method, in our DFT code (2 atoms): 82 s on one H200.", "rough r²SCAN relaxations of a search, in our DFT code (177 atoms): 9 s on one H200.", "r²SCAN relaxation and single point, in our DFT code (177 atoms): 12 s on one H200.", "single points in HSE06, DD-PBE0, HISS, with the search for lower states, in our DFT code (177 atoms): 42 s on one H200.", "HSE06 relaxation and single point, in our DFT code (177 atoms): 24 s on one H200.", "single points in r²SCAN, HSE06, DD-PBE0, HISS, with the search for lower states, in our DFT code (177 atoms): 141 s on one H200.", "single points in HSE06, with the search for lower states, in our DFT code (177 atoms): 43 s on one H200."]}